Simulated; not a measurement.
{"series": "A molecule breaks one of a surface atom's bonds (the proton's relay: none; the surface: amorphous SiO₂ with 1.4 free OH per nm²; the site: 2; the bond: to OH; the atom's end groups: (OH); the atom's bonds to the solid: 3)", "what_changes": "the etchant", "about": "These values are gathered from the members' own records, and the series may have further members that aren't given here. A pair of members is compared in the methods that have both. The methods disagree on it if two put it in opposite orders, each by more than any stated margin, and it's otherwise too close to tell if one is within that margin. Signs are counted likewise. A percentage is null where the mean size is within the margin. Agreement between methods doesn't show that they're right.", "quantities": [{"quantity": "the barrier from the lowest earlier minimum on the surface to the saddle, in eV", "methods_and_checks": ["Plane-wave PAW DFT on slabs in VASP 6.6.1, with no zero-point terms. A learned potential proposed the structures, r²SCAN+rVV10 converged them, and any other method is a single point on those. Where 17 saddles from the same search were set against experiments, mostly for small molecules on silicon and metals, r²SCAN+rVV10's energy from the gas was off by 0.38 eV on average (70% of their mean size), and too low in 16. Against seven measured activation energies of eliminations from silanes, halodisilanes and germanes in the gas, r²SCAN+rVV10 with zero-point terms was off by 0.18 eV on average (8%), and missed our mark on the changes between like reactions (0.28 eV off, or about 100% of their mean size). On those molecules ωB97M-V (7%) and CCSD(T) (5%) met our marks. The highest step of one atom's removal didn't predict the measured activation energies of eight whole etches of Si and SiO₂, and missed our mark. Three of those, all by halogens or their atoms, had a stage for which no path to a stable product was found, and the other five were off by 0.8 eV on average (about 80%). These checks, and any counts of repeated searches, are from calculations in our DFT code, another code. The quickest 26 of 28 steps that were searched afresh in both codes had the same sort of outcome, though in one a search found only a part of the path. Their r²SCAN+rVV10 barriers and other energies differed by a mean 0.018 eV (under 2%), and by at most 0.05 eV but for two reaction energies (0.13 and 0.28 eV), whose searches probably found different products. The other 2 weren't compared. RPBE has no dispersion term, so can put a state that dispersion binds, as it does a large adsorbed molecule, far too high. The methods' agreement is therefore also counted without it. A value “on a cluster” is a hybrid's on the slab, corrected to the named method on a cluster that is cut from it, and so isn't independent of that hybrid's."], "agreement": {"margin": 0.03, "all methods but RPBE and ωB97M-V on a cluster": {"on_each_pair's_order": {"agree": 0, "disagree": 0, "too_close_to_tell": 1}}, "all methods": {"on_each_pair's_order": {"agree": 0, "disagree": 1}}, "HSE06-D3(BJ) against r²SCAN+rVV10": {"on_each_pair's_order": {"agree": 0, "disagree": 0, "too_close_to_tell": 1}, "mean_difference": 0.055, "mean_absolute_difference_as_percent_of_the_mean_size": 4.5}, "rev-vdW-DF2 against r²SCAN+rVV10": {"on_each_pair's_order": {"agree": 1, "disagree": 0}, "mean_difference": -0.045, "mean_absolute_difference_as_percent_of_the_mean_size": 3.7}, "RPBE against r²SCAN+rVV10": {"on_each_pair's_order": {"agree": 0, "disagree": 1}, "mean_difference": -0.05, "mean_absolute_difference_as_percent_of_the_mean_size": 12.2}, "ωB97M-V on a cluster against r²SCAN+rVV10": {"on_each_pair's_order": {"agree": 0, "disagree": 0, "too_close_to_tell": 1}, "mean_difference": 0.05, "mean_absolute_difference_as_percent_of_the_mean_size": 4.1}}}, {"quantity": "the largest rise on the whole way from the reactants to the products, any desorption included, in eV", "methods_and_checks": ["Plane-wave PAW DFT on slabs in VASP 6.6.1, with no zero-point terms. A learned potential proposed the structures, r²SCAN+rVV10 converged them, and any other method is a single point on those. Where 17 saddles from the same search were set against experiments, mostly for small molecules on silicon and metals, r²SCAN+rVV10's energy from the gas was off by 0.38 eV on average (70% of their mean size), and too low in 16. Against seven measured activation energies of eliminations from silanes, halodisilanes and germanes in the gas, r²SCAN+rVV10 with zero-point terms was off by 0.18 eV on average (8%), and missed our mark on the changes between like reactions (0.28 eV off, or about 100% of their mean size). On those molecules ωB97M-V (7%) and CCSD(T) (5%) met our marks. The highest step of one atom's removal didn't predict the measured activation energies of eight whole etches of Si and SiO₂, and missed our mark. Three of those, all by halogens or their atoms, had a stage for which no path to a stable product was found, and the other five were off by 0.8 eV on average (about 80%). These checks, and any counts of repeated searches, are from calculations in our DFT code, another code. The quickest 26 of 28 steps that were searched afresh in both codes had the same sort of outcome, though in one a search found only a part of the path. Their r²SCAN+rVV10 barriers and other energies differed by a mean 0.018 eV (under 2%), and by at most 0.05 eV but for two reaction energies (0.13 and 0.28 eV), whose searches probably found different products. The other 2 weren't compared. RPBE has no dispersion term, so can put a state that dispersion binds, as it does a large adsorbed molecule, far too high. The methods' agreement is therefore also counted without it. A value “on a cluster” is a hybrid's on the slab, corrected to the named method on a cluster that is cut from it, and so isn't independent of that hybrid's."], "agreement": {"margin": 0.03, "all methods but RPBE and ωB97M-V on a cluster": {"on_each_pair's_order": {"agree": 0, "disagree": 0, "too_close_to_tell": 1}}, "all methods": {"on_each_pair's_order": {"agree": 0, "disagree": 1}}, "HSE06-D3(BJ) against r²SCAN+rVV10": {"on_each_pair's_order": {"agree": 0, "disagree": 0, "too_close_to_tell": 1}, "mean_difference": 0.055, "mean_absolute_difference_as_percent_of_the_mean_size": 4.5}, "rev-vdW-DF2 against r²SCAN+rVV10": {"on_each_pair's_order": {"agree": 1, "disagree": 0}, "mean_difference": -0.045, "mean_absolute_difference_as_percent_of_the_mean_size": 3.7}, "RPBE against r²SCAN+rVV10": {"on_each_pair's_order": {"agree": 0, "disagree": 1}, "mean_difference": 0.02, "mean_absolute_difference_as_percent_of_the_mean_size": 6.5}, "ωB97M-V on a cluster against r²SCAN+rVV10": {"on_each_pair's_order": {"agree": 0, "disagree": 0, "too_close_to_tell": 1}, "mean_difference": 0.05, "mean_absolute_difference_as_percent_of_the_mean_size": 4.1}}}, {"quantity": "the saddle's energy from the gas, in eV", "methods_and_checks": ["Plane-wave PAW DFT on slabs in VASP 6.6.1, with no zero-point terms. A learned potential proposed the structures, r²SCAN+rVV10 converged them, and any other method is a single point on those. Where 17 saddles from the same search were set against experiments, mostly for small molecules on silicon and metals, r²SCAN+rVV10's energy from the gas was off by 0.38 eV on average (70% of their mean size), and too low in 16. Against seven measured activation energies of eliminations from silanes, halodisilanes and germanes in the gas, r²SCAN+rVV10 with zero-point terms was off by 0.18 eV on average (8%), and missed our mark on the changes between like reactions (0.28 eV off, or about 100% of their mean size). On those molecules ωB97M-V (7%) and CCSD(T) (5%) met our marks. The highest step of one atom's removal didn't predict the measured activation energies of eight whole etches of Si and SiO₂, and missed our mark. Three of those, all by halogens or their atoms, had a stage for which no path to a stable product was found, and the other five were off by 0.8 eV on average (about 80%). These checks, and any counts of repeated searches, are from calculations in our DFT code, another code. The quickest 26 of 28 steps that were searched afresh in both codes had the same sort of outcome, though in one a search found only a part of the path. Their r²SCAN+rVV10 barriers and other energies differed by a mean 0.018 eV (under 2%), and by at most 0.05 eV but for two reaction energies (0.13 and 0.28 eV), whose searches probably found different products. The other 2 weren't compared. RPBE has no dispersion term, so can put a state that dispersion binds, as it does a large adsorbed molecule, far too high. The methods' agreement is therefore also counted without it. A value “on a cluster” is a hybrid's on the slab, corrected to the named method on a cluster that is cut from it, and so isn't independent of that hybrid's."], "agreement": {"margin": 0.03, "all methods but RPBE and ωB97M-V on a cluster": {"on_each_pair's_order": {"agree": 1, "disagree": 0}}, "all methods": {"on_each_pair's_order": {"agree": 1, "disagree": 0}}, "HSE06-D3(BJ) against r²SCAN+rVV10": {"on_each_pair's_order": {"agree": 1, "disagree": 0}, "mean_difference": 0.095, "mean_absolute_difference_as_percent_of_the_mean_size": 14.4}, "rev-vdW-DF2 against r²SCAN+rVV10": {"on_each_pair's_order": {"agree": 1, "disagree": 0}, "mean_difference": -0.005, "mean_absolute_difference_as_percent_of_the_mean_size": 0.8}, "RPBE against r²SCAN+rVV10": {"on_each_pair's_order": {"agree": 1, "disagree": 0}, "mean_difference": 0.5, "mean_absolute_difference_as_percent_of_the_mean_size": 75.8}, "ωB97M-V on a cluster against r²SCAN+rVV10": {"on_each_pair's_order": {"agree": 1, "disagree": 0}, "mean_difference": 0.13, "mean_absolute_difference_as_percent_of_the_mean_size": 19.7}}}, {"quantity": "the adsorption energy, in eV"}, {"quantity": "the reaction energy, in eV", "methods_and_checks": ["Plane-wave PAW DFT on slabs in VASP 6.6.1, with no zero-point terms. A learned potential proposed the structures, r²SCAN+rVV10 converged them, and any other method is a single point on those. Where 17 saddles from the same search were set against experiments, mostly for small molecules on silicon and metals, r²SCAN+rVV10's energy from the gas was off by 0.38 eV on average (70% of their mean size), and too low in 16. Against seven measured activation energies of eliminations from silanes, halodisilanes and germanes in the gas, r²SCAN+rVV10 with zero-point terms was off by 0.18 eV on average (8%), and missed our mark on the changes between like reactions (0.28 eV off, or about 100% of their mean size). On those molecules ωB97M-V (7%) and CCSD(T) (5%) met our marks. The highest step of one atom's removal didn't predict the measured activation energies of eight whole etches of Si and SiO₂, and missed our mark. Three of those, all by halogens or their atoms, had a stage for which no path to a stable product was found, and the other five were off by 0.8 eV on average (about 80%). These checks, and any counts of repeated searches, are from calculations in our DFT code, another code. The quickest 26 of 28 steps that were searched afresh in both codes had the same sort of outcome, though in one a search found only a part of the path. Their r²SCAN+rVV10 barriers and other energies differed by a mean 0.018 eV (under 2%), and by at most 0.05 eV but for two reaction energies (0.13 and 0.28 eV), whose searches probably found different products. The other 2 weren't compared. RPBE has no dispersion term, so can put a state that dispersion binds, as it does a large adsorbed molecule, far too high. The methods' agreement is therefore also counted without it. A value “on a cluster” is a hybrid's on the slab, corrected to the named method on a cluster that is cut from it, and so isn't independent of that hybrid's."], "agreement": {"margin": 0.03, "all methods but RPBE and ωB97M-V on a cluster": {"on_each_pair's_order": {"agree": 1, "disagree": 0}}, "all methods": {"on_each_pair's_order": {"agree": 1, "disagree": 0}}, "HSE06-D3(BJ) against r²SCAN+rVV10": {"on_each_pair's_order": {"agree": 1, "disagree": 0}, "mean_difference": -0.015, "mean_absolute_difference_as_percent_of_the_mean_size": 19.6}, "rev-vdW-DF2 against r²SCAN+rVV10": {"on_each_pair's_order": {"agree": 1, "disagree": 0}, "mean_difference": 0.005, "mean_absolute_difference_as_percent_of_the_mean_size": 12.5}, "RPBE against r²SCAN+rVV10": {"on_each_pair's_order": {"agree": 1, "disagree": 0}, "mean_difference": -0.04, "mean_absolute_difference_as_percent_of_the_mean_size": 14.3}, "ωB97M-V on a cluster against r²SCAN+rVV10": {"on_each_pair's_order": {"agree": 1, "disagree": 0}, "mean_difference": 0.005, "mean_absolute_difference_as_percent_of_the_mean_size": 8.9}}}]}